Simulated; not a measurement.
{"formula": "PtPb3Bi", "space_group": "P4_2/mnm", "property": "surface energy and work function", "of": {"face": "(2 1 0)", "termination": "Pb, with Pb at 0.28 Å and 2 Pb at 0.41 Å beneath it as cut"}, "method": {"name": "r²SCAN+rVV10 on a slab", "program": "dft", "known_error": "In our r²SCAN tests, work functions were 0.2 eV too low on average and up to 0.7 (37 faces of 16 crystals), and five elements' mean surface energies within 21% of measurement; compounds' are untested."}, "notes": ["The surface stress is rough: in our test on one face of a metal, it went from 0.8 to 1.9 N/m with the mesh and the thickness.", "The slab is bare and stoichiometric. A learned potential (PET-OMat) chose its cut and starting positions, from which r²SCAN+rVV10 relaxed it. A reconstruction may have been missed, and no other thickness was tried.", "The values leave out spin–orbit coupling."], "caution": "Some of these results are doubtful; see the notes after them.", "structure": {"cell": {"a": 11.44, "c": 4.132}, "sites": [["Pt", "4f", 0.0867, 0.0867, 0], ["Pb", "4f", 0.3971, 0.3971, 0], ["Pb", "8i", 0.0034, 0.3302, 0], ["Bi", "4g", 0.2949, 0.7051, 0]], "relaxed_in": "r²SCAN+rVV10", "starting_structure": "a calculated one from the Materials Project", "slab": {"atoms": 60, "thickness_A": 15.3, "surface_cell": {"a": 4.13, "b": 25.58, "gamma": 90.0}}}, "values": {"surface_energy_J_per_m2": 0.59, "work_function_eV": 3.89, "tensile_surface_stress_averaged_over_directions_N_per_m": 0.7, "outer_atoms_move_out_from_slab_middle_A": {"Pb": 0.34}}, "ground_state": {"method": "r²SCAN+rVV10", "program": "dft", "energy_above_hull_meV_per_atom": 4, "magnetic_order": "none"}, "notes_on_the_results": {"notes": ["Relaxing moves Pb atoms by up to 1.1 Å, so the values are of a face that has rearranged, and may no longer end as it was cut.", "The cut breaks 7.6 Pb–Bi (3.41 to 3.44 Å), 5.7 Pt–Pb (2.94 to 3.00 Å), 4.7 Pb–Pb (3.33 to 3.44 Å) and 0.9 Pt–Pt (2.80 Å) bonds per nm², besides 7.6 Pb–Pb (3.54 Å) and 5.7 Pb–Bi (3.71 to 3.73 Å) contacts, for the two new faces together.", "Another cut of this face gives 0.54 J/m², as the mean of its two sides."]}, "run_times": {"this_property": ["The learned potential PET-OMat, first guess at the structure, which DFT may not use (20 atoms): 10 s on 4 vCPUs (Intel Xeon).", "The learned potential PET-OMat, screening and relaxations of candidate slabs, 3 runs (at most 112 atoms): from 41 s (1 face) to 4.1 min (10 faces) on 16 vCPUs, summing to 6.7 min.", "r²SCAN+rVV10 relaxation in a fixed cell, 6 runs (cell with vacuum): from 40 s (20 atoms, 36 k-points, 5 steps) to 5.0 min (60 atoms, 18 k-points, 6 steps) on 16 vCPUs, summing to 17 min.", "r²SCAN+rVV10 single point, 9 runs: from 30 s (20 atoms, 70 k-points, cell with vacuum) to 5.3 min (60 atoms, 42 k-points, cell with vacuum) on 16 vCPUs, summing to 17 min.", "Together these used 11 vCPU-hours.", "These runs were for 6 cuts of its faces together."]}}